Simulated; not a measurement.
{"formula": "Ni6GeSi", "space_group": "P4/mmm", "property": "Bader charges", "method": {"name": "r²SCAN, with Bader's analysis of the density", "program": "our DFT code", "known_error": "In our tests on over 100 crystals, our DFT code's and VASP's mean charges of an element differed by 0.01 e in the median, and by about 0.3 e at most, in perchlorates, where our DFT code's match a calculation with all the electrons."}, "notes": ["Sites are numbered by element in the order of the structure's list, and are given only where an element's atoms differ by 0.05 e or more.", "A Bader charge is not an oxidation state: in a salt it's usually smaller, and in an alloy it also counts how the atoms share the space.", "Our own script averages the atoms' charges, and gives any maximum of the density on a bond between two like atoms of a non-metal or metalloid to those atoms.", "Electrons between the atoms, as in an electride, count as an atom's unless the density has a maximum there."], "caution": "The crystal's structure or ground state is in some doubt; see the notes after the results.", "values": {"mean_charges_e": {"Ni": -0.1, "Ge": 0.15, "Si": 0.42}, "charges_of_unlike_sites_e": {"Ni1": -0.07, "Ni2": -0.05, "Ni3": -0.11}, "mean_basin_volumes_Å3": {"Ni": 10.4, "Ge": 12.5, "Si": 10.9}}, "structure": {"cell": {"a": 3.581, "c": 6.701}, "sites": [["Ni", "1a", 0, 0, 0], ["Ni", "1d", 0.5, 0.5, 0.5], ["Ni", "4i", 0, 0.5, 0.2428], ["Ge", "1b", 0, 0, 0.5], ["Si", "1c", 0.5, 0.5, 0]], "relaxed_in": "r²SCAN", "starting_structure": "a calculated one from the Open Quantum Materials Database"}, "ground_state": {"method": "r²SCAN", "program": "our DFT code", "energy_above_hull_meV_per_atom": 45, "magnetic_order": "none"}, "notes_on_the_results": {"notes": ["The remaining notes are on the crystal's structure and ground state.", "The crystal's relaxation moved far from the starting structure.", "Another structure of this formula, one from the Materials Project in space group P4/mmm too but with its atoms arranged differently, lies 45 meV per atom below the crystal."]}, "run_times": {"this_property": ["Our DFT code, r²SCAN single point with Bader charges (8 atoms, 980 k-points): 54 s on 4 vCPUs (Intel Xeon)."]}}